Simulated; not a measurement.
{"formula": "Rb2Mg3NbF12", "space_group": "R-3m", "property": "magnetic ground state among collinear orders", "method": {"name": "r²SCAN", "program": "dft", "known_error": "On insulators without a U in our tests, it told rightly whether a magnet has a net moment or is an antiferromagnet in 124 of 135, missed measured ordered moments by 0.4 μB on average, and gave an order to 9 of 22 that really have none. Its competing phases and elements may have used any of our builds. Put on one zero, their energies agreed within 0.13 meV per atom in nine of ten, but about one magnetic run in fifty ended in another state."}, "notes": ["The moments are spins alone, and a site's is that within a sphere whose radius is about 0.4 of its atom's shortest bond. That holds only a third to three quarters of a 4d or 5d ion's spin."], "caution": "Some of these results are doubtful; see the notes after them.", "structure": {"cell": {"a": 7.288, "c": 18.198}, "sites": [["Rb", "6c", 0, 0, 0.4024], ["Mg", "9d", 0.5, 0, 0.5], ["Nb", "3a", 0, 0, 0], ["F", "18h", 0.1296, 0.8704, 0.182], ["F", "18h", 0.1354, 0.8646, 0.9448]], "relaxed_in": "r²SCAN", "starting_structure": "a calculated one from the Alexandria database"}, "values": {"magnetic_order": "ferromagnetic", "kind_of_order_is_decided_in_this_method": false, "net_moment_μB_per_formula_unit": 1.0, "magnetisation_T": 0.042, "site_moments_μB": {"Nb": 0.48}}, "ground_state": {"method": "r²SCAN", "program": "dft", "energy_above_hull_meV_per_atom": 59}, "notes_on_the_results": {"notes": ["The magnetic order is undecided, since the lowest states are too close to rank with confidence. One of them has opposed spins and no net moment, and the values are for another. The spins lie 7.3 Å or more apart and hardly couple, so they would be paramagnetic at all but the lowest temperatures.", "This is the lowest state found from five collinear starts. With the full k-points, and relaxed only where that promised a gain, the best other state, in which the share of Nb–Nb pairs that are opposed is 2/3 at 7.29 Å and 2/3 at 7.38 Å, lies within 0.1 meV per Nb of it.", "Without a U, the gap in r²SCAN of a compound with moments on an open d shell can be several times too narrow."]}}